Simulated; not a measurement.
{"series": "addition to dangling bonds, as the site changes (reaction: SiCl₂(g) → SiCl₂*; crystal: Si; face: (001)-2×1; cover of the other sites: none)", "what_changes": "the site", "about": "These values are gathered from the members' own records, and the series may have further members that aren't given here. A pair of members is compared in the methods that have both. The methods disagree on it if two put it in opposite orders, each by more than any stated margin, and it's otherwise too close to tell if one is within that margin. Signs are counted likewise. A percentage is null where the mean size is within the margin. Agreement between methods doesn't show that they're right.", "quantities": [{"quantity": "the largest rise on the whole way from the reactants to the products, any desorption included, in eV", "methods_and_checks": ["Plane-wave PAW DFT on slabs in the DFT code, with no zero-point terms. A learned potential proposed the structures, r²SCAN+rVV10 converged them, and any other method is a single point on those. This sort of step missed our check against measurements. Against the measured activation energy of acetylene's sticking on Si(001), with zero-point terms added and the lowest of our mechanisms, r²SCAN+rVV10 was 0.50 eV too low (311% of its size). On the same structures the error was 0.48 eV (302%) in HSE06-D3(BJ), 0.41 eV (255%) in rev-vdW-DF2, 0.01 eV (6%) in RPBE. An apparent activation energy of sticking is only a rough measure of the saddle's energy from the gas. RPBE has no dispersion term, so can put a state that dispersion binds, as it does a large adsorbed molecule, far too high. The methods' agreement is therefore also counted without it."], "members": [{"member": "at neighbouring atoms of two dimers in one row (bare Si and bare Si)", "note": "No saddle was found. Its own record lists a doubt.", "r²SCAN+rVV10": 0.0}, {"member": "at the two atoms of one dimer (bare Si and bare Si)", "note": "No saddle was found.", "r²SCAN+rVV10": 0.0}]}, {"quantity": "the reaction energy, in eV", "methods_and_checks": ["Plane-wave PAW DFT on slabs in the DFT code, with no zero-point terms. A learned potential proposed the structures, r²SCAN+rVV10 converged them, and any other method is a single point on those. This sort of step missed our check against measurements. Against the measured activation energy of acetylene's sticking on Si(001), with zero-point terms added and the lowest of our mechanisms, r²SCAN+rVV10 was 0.50 eV too low (311% of its size). On the same structures the error was 0.48 eV (302%) in HSE06-D3(BJ), 0.41 eV (255%) in rev-vdW-DF2, 0.01 eV (6%) in RPBE. An apparent activation energy of sticking is only a rough measure of the saddle's energy from the gas. RPBE has no dispersion term, so can put a state that dispersion binds, as it does a large adsorbed molecule, far too high. The methods' agreement is therefore also counted without it."], "members": [{"member": "at neighbouring atoms of two dimers in one row (bare Si and bare Si)", "note": "Its own record lists a doubt.", "r²SCAN+rVV10": -2.8, "HSE06-D3(BJ)": -2.81, "rev-vdW-DF2": -2.2, "RPBE": -1.63}, {"member": "at the two atoms of one dimer (bare Si and bare Si)", "r²SCAN+rVV10": -2.67, "HSE06-D3(BJ)": -2.68, "rev-vdW-DF2": -2.22, "RPBE": -1.71}], "agreement": {"margin": 0.03, "all methods but RPBE": {"on_each_member's_sign": {"agree": 2, "disagree": 0}, "on_each_pair's_order": {"agree": 0, "disagree": 0, "too_close_to_tell": 1}}, "all methods": {"on_each_member's_sign": {"agree": 2, "disagree": 0}, "on_each_pair's_order": {"agree": 0, "disagree": 1}}, "HSE06-D3(BJ) against r²SCAN+rVV10": {"on_each_member's_sign": {"agree": 2, "disagree": 0}, "on_each_pair's_order": {"agree": 1, "disagree": 0}, "mean_difference": -0.01, "mean_absolute_difference_as_percent_of_the_mean_size": 0.4, "mean_absolute_difference_in_changes_between_members_as_percent_of_their_mean_size": 0.0}, "rev-vdW-DF2 against r²SCAN+rVV10": {"on_each_member's_sign": {"agree": 2, "disagree": 0}, "on_each_pair's_order": {"agree": 0, "disagree": 0, "too_close_to_tell": 1}, "mean_difference": 0.525, "mean_absolute_difference_as_percent_of_the_mean_size": 19.2, "mean_absolute_difference_in_changes_between_members_as_percent_of_their_mean_size": 115.4}, "RPBE against r²SCAN+rVV10": {"on_each_member's_sign": {"agree": 2, "disagree": 0}, "on_each_pair's_order": {"agree": 0, "disagree": 1}, "mean_difference": 1.06, "mean_absolute_difference_as_percent_of_the_mean_size": 38.9, "mean_absolute_difference_in_changes_between_members_as_percent_of_their_mean_size": 161.5}}}]}